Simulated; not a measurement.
{"formula": "Ca6Cu3N5", "space_group": "P4_2mc", "property": "spin–orbit splittings at the band edges", "method": {"name": "r²SCAN with spin–orbit coupling", "program": "dft", "known_error": "In our tests on 11 semiconductors with no atom heavier than tellurium, r²SCAN's split-off energies were typically 5% under the measured ones (in Carrier and Wei, arXiv:cond-mat/0403409), while its gaps are usually too narrow, and its spin splittings have had only one test against measurement (Sakano et al., arXiv:1205.3005)."}, "notes": ["The bands, and so the gap, were made self-consistent with spin–orbit coupling, with no atom moved.", "The remaining notes are on the crystal's structure and ground state.", "The gap in r²SCAN is typically 20 to 30% too narrow, by our tests."], "structure": {"cell": {"a": 8.186, "c": 6.893}, "sites": [["Ca", "2a", 0, 0, 0], ["Ca", "2c", 0, 0.5, 0.0285], ["Ca", "8f", 0.2663, 0.3007, 0.7223], ["Cu", "2b", 0.5, 0.5, 0.4834], ["Cu", "4d", 0.3555, 0, 0.9435], ["N", "2c", 0, 0.5, 0.6535], ["N", "4d", 0.215, 0, 0.7359], ["N", "4e", 0.2795, 0.5, 0.9958]], "relaxed_in": "r²SCAN", "starting_structure": "a guess, made by putting other elements into another crystal's structure, and relaxing or resizing it with learned potentials"}, "values": {"r²SCAN_gap_without_the_coupling_eV": 1.13, "r²SCAN_gap_with_the_coupling_eV": 1.12, "valence_top_at": "M", "conduction_bottom_at": "Γ", "valence_spin_splitting_meV": 0, "valence_spin_splitting_coefficient_α_eV_Å": "under 0.05", "conduction_spin_splitting_meV": 0, "conduction_spin_splitting_coefficient_α_eV_Å": "under 0.05"}, "ground_state": {"method": "r²SCAN", "program": "dft", "energy_above_hull_meV_per_atom": 12, "magnetic_order": "none"}, "notes_on_the_results": {"notes": ["Without the coupling, neither edge is a threefold level that lies clear of the other bands, so no split-off energy is given.", "Spins at the valence edge: the band's two branches lie within 1 meV of each other. Near M they have no splitting that is linear in k, or one with a coefficient under 0.05 eV Å.", "Spins at the conduction edge: the band's two branches lie within 1 meV of each other. Near Γ they have no splitting that is linear in k, or one with a coefficient under 0.05 eV Å. The fit gives about 0.019, which is too small to be resolved here."]}, "run_times": {"this_property": ["r²SCAN+SOC single point with band energies (28 atoms, 24 k-points, with a search for the band edges over many further k-points): 2.6 min on 16 vCPUs (AMD EPYC)."]}}